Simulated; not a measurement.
{"formula": "Zr3NiGa3", "space_group": "C2/m", "property": "relaxed structure and formation energy", "method": {"name": "r²SCAN", "program": "dft", "known_error": "On alloys and other crystals with few anions or none in our tests, it missed measured formation enthalpies by 0.05 eV per atom and volumes by 1.5% on average. Its competing phases and elements may have used any of our builds. Put on one zero, their energies agreed within 0.13 meV per atom in nine of ten, but about one magnetic run in fifty ended in another state."}, "notes": ["A learned potential took the relaxation's first steps, and DFT finished it. No distortion of lower symmetry was looked for, except any that an order of spins or orbitals brings, so the crystal may be unstable against one.", "The hull is built from a list of measured and predicted phases of these elements, in the same method. Most of those were relaxed by a learned potential and then loosely by DFT, which in a few left the potential's cell as it was.", "In our tests the cohesive energies of 22 transition metals missed by 0.4 eV per atom on average, and a compound carries its elements' errors in proportion.", "The states at the Fermi level are averaged over about 0.1 eV.", "A label such as Zr1 counts that element's sites, in the structure's order.", "The formation energy is relative to ω-Zr (lower in r²SCAN than its usual form), ferromagnetic fcc Ni and α-Ga.", "Our list of phases has no other structure of this formula, so none was compared."], "values": {"formation_energy_eV_per_atom": -0.673, "energy_above_hull_meV_per_atom": 37, "cohesive_energy_eV_per_atom": 4.99, "band_gap_eV": 0.0, "states_at_fermi_level_per_eV_per_atom": 0.63, "unenhanced_sommerfeld_coefficient_mJ_per_K2_per_mol_of_atoms": 1.49, "density_g_per_cm3": 7.22, "volume_Å3_per_atom": 17.78, "magnetic_order": "none", "dimensions_of_bonding": 3, "is_polar": false, "nearest_neighbours_Å": {"Ni–Ga": 2.35, "Ga–Ga": 2.51, "Zr–Ga": 2.77}, "neighbours": {"Zr1": "7 Ga at 2.77 to 3.18 Å, 4 Ni (2 at 2.89, 1 at 2.94 and 1 at 3.18 Å) and 5 Zr at 3.37 to 3.75 Å", "Zr2": "7 Ga at 2.78 to 3.00 Å and 8 Zr at 3.38 to 3.84 Å", "Zr3": "6 Ga at 2.83 to 2.94 Å, 2 Ni at 2.91 Å and 6 Zr at 3.37 to 3.54 Å", "Ni": "4 Ga (2 at 2.35, 1 at 2.44 and 1 at 2.52 Å) and 6 Zr at 2.89 to 3.18 Å", "Ga1": "3 Ni (2 at 2.35 and 1 at 2.52 Å), 1 Ga at 2.64 Å and 6 Zr at 2.85 to 3.18 Å", "Ga2": "2 Ga at 2.51 and 2.53 Å and 7 Zr at 2.78 to 3.00 Å", "Ga3": "1 Ni at 2.44 Å, 1 Ga at 2.53 Å and 7 Zr at 2.77 to 2.94 Å"}, "shortest_distances_of_other_pairs_Å": {"Ni–Ni": 3.46}, "lowest_mixture_of_other_formulas": [{"formula": "ZrGa", "space_group": "I4_1/amd", "share_of_atoms": 0.571, "formation_energy_eV_per_atom": -0.724, "structure_is_from": "the Materials Project"}, {"formula": "ZrNiGa", "space_group": "P-62m", "share_of_atoms": 0.429, "formation_energy_eV_per_atom": -0.691, "structure_is_from": "the Materials Project"}], "energy_above_that_mixture_meV_per_atom": 37}, "structure": {"cell": {"a": 10.052, "b": 3.975, "c": 13.22, "beta": 109.5}, "sites": [["Zr", "4i", 0.0251, 0, 0.3787], ["Zr", "4i", 0.1059, 0, 0.9222], ["Zr", "4i", 0.2397, 0, 0.2303], ["Ni", "4i", 0.2619, 0, 0.6097], ["Ga", "4i", 0.3608, 0, 0.458], ["Ga", "4i", 0.3839, 0, 0.9247], ["Ga", "4i", 0.4744, 0, 0.7673]], "relaxed_in": "r²SCAN", "before_relaxation": {"source": "a calculated one from the Alexandria database", "space_group": "C2/m", "cell": {"a": 10.122, "b": 3.988, "c": 13.327, "beta": 109.41}, "sites": [["Zr", "4i", 0.0245, 0, 0.3784], ["Zr", "4i", 0.1067, 0, 0.9224], ["Zr", "4i", 0.2391, 0, 0.2304], ["Ni", "4i", 0.2636, 0, 0.6106], ["Ga", "4i", 0.3613, 0, 0.4579], ["Ga", "4i", 0.3833, 0, 0.9248], ["Ga", "4i", 0.4768, 0, 0.7682]]}}, "notes_on_the_results": {"notes": ["The relaxed crystal is itself among the listed phases, one from Alexandria.", "No lower state came from starting with parallel or opposed spins."]}, "run_times": {"relaxation_and_ground_state": ["The learned potential PET-OMat, first guess at the structure, which DFT may not use (14 atoms): 10 s on 4 vCPUs (Intel Xeon).", "r²SCAN single point, 14 runs: from 14 s (14 atoms, 36 k-points, spin-polarised) to 4.0 min (28 atoms, 72 k-points, spin-polarised, light settings) on 4 vCPUs, summing to 15 min.", "r²SCAN relaxation (14 atoms, 144 k-points, 6 steps): 23 s on 4 vCPUs (AMD EPYC 9R45).", "r²SCAN single point with band energies (14 atoms, 200 k-points, bands at 252 k-points): 98 s on 4 vCPUs (AMD EPYC).", "Together these used 70 vCPU-minutes."]}}